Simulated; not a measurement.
{"formula": "CaAu2SnSe4", "space_group": "I222", "property": "Mössbauer parameters", "of": {"nucleus": "197Au"}, "method": {"name": "r²SCAN+rVV10", "program": "dft", "known_error": "Those of linear gold(I) were 11 to 38% too small, and those of square-planar gold(III) up to 1.9 mm/s off, most of all where the measured one is near zero."}, "notes": ["Spin–orbit coupling is left out, which can move the gradients at and beside Au and Sn. In our tests it moved some heavy elements' by next to nothing, and Bi's in Bi₂Se₃ by over half.", "The remaining notes are on the crystal's structure and ground state.", "The gap in r²SCAN+rVV10 is typically 20 to 30% too narrow, by our tests."], "structure": {"cell": {"a": 6.697, "b": 7.294, "c": 8.876}, "sites": [["Ca", "2a", 0, 0, 0], ["Au", "4h", 0.5, 0.2853, 0], ["Sn", "2d", 0, 0.5, 0], ["Se", "8k", 0.2111, 0.288, 0.8337]], "relaxed_in": "r²SCAN+rVV10", "starting_structure": "a calculated one from the Alexandria database"}, "values": {"sites": {"Au": {"isomer_shift_mm_per_s": null, "quadrupole_splitting_mm_per_s": -4.69, "Vzz_1e21_V_per_m2": -44.2, "asymmetry": 0.02, "Vzz_axis": "towards a neighbouring Se"}}}, "ground_state": {"method": "r²SCAN+rVV10", "program": "dft", "energy_above_hull_meV_per_atom": 93, "magnetic_order": "none"}, "notes_on_the_results": {"notes": ["The parameters are for atoms at rest. Velocities are for the γ ray of 77.3 keV. The splitting has the sign of eQVzz, for the ground level's tabulated quadrupole moment Q of +547 mb (Stone, IAEA, INDC(NDS)-0833, 2021).", "At Au the isomer shift comes out as +1.87 mm/s.", "By Löwdin's projections in the DFT code, Au's d orbitals hold 9.73 electrons, and dxy + dx²−y² − (dxz + dyz)/2 − dz² is +0.19, with z along the axis of Vzz. These counts move charge from anions to cations, so they compare only between sites with like neighbours, and to about 0.03 electron. A positive imbalance makes Vzz more positive, but uneven p orbitals, which aren't counted, often outweigh it.", "The isomer shift is against a source in Pt, from the density at the nucleus by a straight line that is fitted to the measured shifts of 12 sites. It misses those by nearly a fifth of their range, so the shift isn't given as a value."]}, "run_times": {"this_property": ["r²SCAN+rVV10 single point with electric field gradients (8 atoms, 192 k-points): 20 s on 4 vCPUs (Intel Xeon).", "r²SCAN+rVV10 single point (8 atoms, 192 k-points): 30 s on 4 vCPUs (AMD EPYC).", "Together these used 3.3 vCPU-minutes."]}}